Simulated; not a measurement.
{"formula": "Mg2Ga2SeS4", "space_group": "P-3m1", "property": "point defect", "of": {"defect": "Li on Mg's site"}, "method": {"name": "DD-RSH-CAM supercell at one k-point, with the atoms held where r²SCAN+rVV10 left them after a search in PBEsol, and corrected for its size", "program": "VASP 6.6.1, with our DFT code for the band gap and the permittivities, and pydefect 0.10.1 for the correction", "known_error": "Four deep acceptors' levels were 0.4 to 1.2 eV deeper than measured."}, "notes": ["Charges from +1 to −1 were calculated, in a supercell of 63 atoms whose images lie 9.9 Å apart. There, at one mean-value k-point, away from Γ, VASP relaxed nine defect structures with PBEsol, and then, with r²SCAN+rVV10, the best at each charge that the defect held. A relaxation stops, often at its first step in the second functional, once it is predicted to gain under 4 meV more in the first or 8 meV in the second, and that gain is counted. One that runs out of steps may have up to 50 meV left. The size correction (after Kumagai and Oba) uses a static permittivity of 7.3 to 10.8 by axis.", "Only the nearest neighbours are listed, so longer bonds may be left out."], "caution": "Some of these results are doubtful; see the notes after them.", "values": {"host_band_gap_eV": 1.87, "stable_charges": [0, -1], "transition_levels": [{"charges": "0/-1", "above_valence_band_eV": null, "below_conduction_band_eV": null}]}, "structure": {"cell": {"a": 3.734, "c": 15.343}, "sites": [["Mg", "2d", "1/3", "2/3", 0.1056], ["Ga", "2d", "1/3", "2/3", 0.6661], ["Se", "1a", 0, 0, 0], ["S", "2d", "1/3", "2/3", 0.3971], ["S", "2d", "1/3", "2/3", 0.8084]], "relaxed_in": "r²SCAN+rVV10", "starting_structure": "a calculated one, made by putting other elements into a structure from the Materials Project or the Crystallography Open Database and relaxing it with the learned potential PET-OMat"}, "ground_state": {"method": "r²SCAN+rVV10", "program": "our DFT code", "energy_above_hull_meV_per_atom": 42, "magnetic_order": "none"}, "notes_on_the_results": {"notes": ["VASP then ran DD-RSH-CAM on three of the defect's structures and on the perfect cell, with the atoms held. Those are the states that were stable in r²SCAN or might become so, and the hybrid hasn't tested any other charge. The valence-band top is the perfect cell's highest level, moved by r²SCAN's step from its k-point to the true top, and the gap of 1.9 eV is DD-RSH-CAM's by our DFT code. DD-RSH-CAM's share of exact exchange falls from 100% at short range to 18% at long range, which is the inverse of the crystal's electronic permittivity, and is half way between at 0.4 Å.", "A carrier that is widely spread in r²SCAN isn't shown to be localised in the hybrid. In so small a cell its exchange with itself and the size correction then make its level too deep, so that isn't settled. In our tests such acceptors came out 0.15 to 0.35 eV deeper than measured.", "As the Fermi level rises through the gap, the defect's charge goes from 0 to −1. (0/−1) isn't settled, and came out 0.70 eV above the valence-band top and 1.17 eV below the conduction-band bottom. No positive state was found to be stable in the gap.", "Counting from the valence-band top, the study from r²SCAN+rVV10's energies, in HSE06's gap of 1.3 eV, has (0/−1) shallow, about 0.16 eV from the valence-band top by a hydrogen-like model.", "At a charge of −1, it has 3 S at 2.48 Å and 3 Se at 2.71 Å, where Mg had 3 S at 2.53 Å and 3 Se at 2.70 Å. At a charge of 0, with one unpaired electron and 94% of the atoms' spin on seven Se, it has 3 S at 2.45 Å and 3 Se at 2.72 to 2.78 Å, where Mg had 3 S at 2.53 Å and 3 Se at 2.70 Å.", "The remaining notes are on the crystal's structure and ground state.", "At its size, the gap in r²SCAN+rVV10 is typically 20 to 40% too narrow, by our tests, and can be under half the real one."]}, "run_times": {"this_property": ["Our DFT code, r²SCAN DFPT permittivity and Born charges with their ground state (9 atoms, 144 k-points, 432-point k-mesh for the density and further k-points of its own for the field's response): 70 s on 4 vCPUs (AMD EPYC 9R45).", "Our DFT code, RPA@r²SCAN dielectric matrix at one q-point with its ground state (9 atoms, 9 k-points, 773 empty bands, 150 eV screening cutoff): 56 s on 16 vCPUs (Intel Xeon).", "Our DFT code, DD-RSH-CAM single point (9 atoms, 98 k-points): 34 s on 16 vCPUs (Intel Xeon).", "Our DFT code, r²SCAN single point (9 atoms, 72 k-points): 4 s on 4 vCPUs (Intel Xeon 6975P-C).", "Our DFT code, r²SCAN single point (9 atoms, 300 k-points): 3 s on 16 vCPUs (AMD EPYC).", "Our DFT code, r²SCAN single point with band energies, 3 runs (9 atoms, 144 k-points): from 10 s (bands at 4 k-points) to 38 s (bands at 95 k-points) on 4 vCPUs, summing to 61 s.", "Our DFT code, HSE06 single point (9 atoms, 98 k-points): 23 s on 16 vCPUs (Intel Xeon).", "Our DFT code, r²SCAN DFPT Γ-point phonons, permittivity and Born charges with their ground state (9 atoms, 144 k-points, 432-point k-mesh for the density and further k-points of its own for the field's response): 3.1 min on 4 vCPUs (Intel Xeon 6975P-C).", "pydefect, finite-size charge corrections, 10 runs: 1 to 4 s each on 4 vCPUs (AMD EPYC), summing to 21 s.", "Its runs, timed or not, include those on the perfect crystal, and the semilocal search for the defect's structures."]}}